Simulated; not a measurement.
{"formula": "CaAl4O7", "space_group": "C2/c", "property": "relaxed structure and ground state", "method": {"name": "rev-vdW-DF2", "program": "VASP 6.6.1", "in_general": "The crystal is relaxed with density functional theory in VASP, a plane-wave PAW code, using rev-vdW-DF2, a nonlocal van der Waals functional, with spin. DFT starts from a learned potential's guess (PET-MAD or PET-OMat) where that lies near the starting structure, and from the starting structure too where the guess goes far. A few collinear magnetic orders are tried wherever a moment survives, and the relaxation keeps the starting symmetry unless such an order lowers it. All this is at 0 K, for perfectly ordered crystals, without zero-point energy, spin–orbit coupling or a Hubbard U. VASP gives the energies, forces and stresses, and our own optimiser moves the atoms and the cell, with the stress corrected for the finite cutoff."}, "structure": {"cell": {"a": 12.877, "b": 8.92, "c": 5.471, "beta": 106.08}, "sites": [["Ca", "4e", 0, 0.1975, 0.25], ["Al", "8f", 0.1207, 0.4397, 0.7433], ["Al", "8f", 0.1624, 0.0859, 0.8065], ["O", "4e", 0, 0.4678, 0.25], ["O", "8f", 0.1152, 0.0565, 0.0758], ["O", "8f", 0.1179, 0.2538, 0.6468], ["O", "8f", 0.1931, 0.4428, 0.0794]], "relaxed_in": "rev-vdW-DF2", "starting_structure": "a measured one from the Crystallography Open Database", "before_relaxation": {"space_group": "C2/c", "cell": {"a": 12.886, "b": 8.883, "c": 5.442, "beta": 106.9}, "sites": [["Ca", "4e", 0, 0.1894, 0.25], ["Al", "8f", 0.1212, 0.4414, 0.7419], ["Al", "8f", 0.163, 0.0854, 0.8076], ["O", "4e", 0, 0.4714, 0.25], ["O", "8f", 0.1155, 0.0514, 0.0653], ["O", "8f", 0.1183, 0.2535, 0.6483], ["O", "8f", 0.1952, 0.443, 0.0829]]}}, "values": {"volume_Å3_per_atom": 12.58, "density_g_per_cm3": 2.86, "formation_energy_eV_per_atom": -3.219, "band_gap_eV": 4.03, "least_direct_gap_eV": 4.03, "magnetic_order": "none"}, "measured": ["Measured at 295 K: a = 12.886 Å, b = 8.883 Å, c = 5.442 Å and β = 106.90° (Personal communication to COD, 2012; COD 3500014). The relaxed volume is 1.3% larger. In the measured cell, the relaxed fractional coordinates put every atom within 0.08 Å of its measured place."], "notes_on_the_results": {"notes": ["Relaxed CaAl₄O₇: space group C2/c, 24 atoms in the primitive cell, 12.58 Å³ per atom, 2.86 g/cm³", "Neighbours: Ca has 5 O (2 at 2.33, 2 at 2.34 and 1 at 2.41 Å) [distorted CaO₅ trigonal bipyramid; 2 more O at 3.01 Å]. Al1 and Al2 have 4 O at 1.74 to 1.82 Å [AlO₄ tetrahedron, angles 100 to 120°]. O1, O2 and O3 have 2 Al at 1.74 to 1.77 Å (124 to 134° apart) and 1 Ca at 2.33 to 2.41 Å. O4 has 3 Al (1 at 1.80, 1 at 1.81 and 1 at 1.82 Å). The shortest Al–Al distance is 2.94 Å and Ca–Al 3.24 Å.", "Formation energy: −3.219 eV per atom, from fcc Ca (space group Fm-3m), fcc Al (space group Fm-3m) and O₂ molecules.", "Magnetism: no moments survive from a start with parallel spins.", "Band gap (rev-vdW-DF2): 4.03 eV, direct, at Γ."]}, "run_times": {"this_calculation": ["VASP, rev-vdW-DF2 single point, 2 runs (24 atoms): 59 s (24 k-points, spin-polarised, light settings) and 1.7 min (75 k-points) on 32 vCPUs (AMD EPYC).", "The learned potential PET-OMat, finite-difference Hessian to precondition DFT's relaxation (24 atoms): 20 s on 4 vCPUs (Intel Xeon).", "VASP, rev-vdW-DF2 relaxation (24 atoms, 24 k-points, 4 steps): 2.6 min on 32 vCPUs (AMD EPYC).", "VASP, rev-vdW-DF2 single point with band energies (24 atoms, 32 k-points, bands at 83 k-points): 2.1 min on 32 vCPUs (AMD EPYC).", "Together these used 4.0 vCPU-hours."]}}